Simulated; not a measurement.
{"formula": "RbSc5Se8", "space_group": "C2/m", "property": "band gap", "method": {"name": "HSE06, without phonons or spin–orbit coupling, but for the values that name the coupling", "program": "dft", "known_error": "In our tests on 150 semiconductors to which it gave 1 to 4 eV, HSE06 missed the measured gap by 0.3 eV on average, and was up to about 1 eV too narrow in ionic ones."}, "notes": ["HSE06's band edges were sought on its k-mesh, at points where the ground state's bands lie at or near their edges, and where its own levels pointed to a narrower gap. So a place that symmetry doesn't fix is usually taken from those bands, and is only rough.", "The change that spin–orbit coupling makes to the gap is from HSE06 made self-consistent with it.", "In our tests on 16 gaps under 4 eV, HSE06 with the coupling was 0.2 eV narrower than measured on average, and it can be 1 eV narrower in an ionic crystal.", "Coordinates of k are in the reciprocal axes of the conventional cell."], "structure": {"cell": {"a": 19.843, "b": 3.873, "c": 9.534, "beta": 104.23}, "sites": [["Rb", "2a", 0, 0, 0], ["Sc", "2d", 0, 0.5, 0.5], ["Sc", "4i", 0.156, 0, 0.4663], ["Sc", "4i", 0.2042, 0, 0.8441], ["Se", "4i", 0.0763, 0, 0.6577], ["Se", "4i", 0.2653, 0, 0.3452], ["Se", "4i", 0.3335, 0, 0.0037], ["Se", "4i", 0.4162, 0, 0.6858]], "relaxed_in": "r²SCAN+rVV10", "starting_structure": "a calculated one from the Alexandria database"}, "values": {"band_gap_eV": 1.88, "gap_type": "indirect", "valence_top_at": "Γ", "conduction_bottom_at": "zone-boundary point k = (1, 0, 0)", "least_direct_gap_eV": 2.05, "least_direct_gap_at": "near k = (0.17, 0, 0)", "band_gap_with_spin_orbit_eV": 1.75, "least_direct_gap_with_spin_orbit_eV": 1.93}, "ground_state": {"method": "r²SCAN+rVV10", "program": "dft", "energy_above_hull_meV_per_atom": 0, "band_gap_eV": 1.35, "magnetic_order": "none"}, "run_times": {"this_property": ["HSE06 single point with band energies (14 atoms, 60 k-points, bands at 4 k-points): 41 s on 32 vCPUs (Intel Xeon).", "HSE06 single point with band energies (14 atoms, 15 k-points, bands at 6 k-points): 19 s on 16 vCPUs (Intel Xeon).", "r²SCAN+SOC single point with band energies (14 atoms, 25 k-points, with a search for the band edges over many further k-points): 20 s on 16 vCPUs (Intel Xeon).", "HSE06+SOC single point with band energies (14 atoms, 15 k-points, bands at 3 k-points): 3.2 min on 32 vCPUs (Intel Xeon).", "r²SCAN single point (14 atoms, 24 k-points): 9 s on 4 vCPUs (Intel Xeon).", "r²SCAN single point (14 atoms, 120 k-points): 8 s on 16 vCPUs (Intel Xeon).", "r²SCAN single point with band energies (14 atoms, 24 k-points, bands at 60 k-points): 13 s on 16 vCPUs (Intel Xeon).", "r²SCAN single point with band energies, 2 runs (14 atoms, 24 k-points): 13 s (bands at 11 k-points) and 16 s (bands at 18 k-points) on 4 vCPUs (Intel Xeon).", "Together these used 2.4 vCPU-hours."]}}